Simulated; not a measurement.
{"formula": "BaV10O15", "space_group": "Cmce", "property": "surface energy and band edges", "of": {"face": "(0 0 1)", "terminations": ["V, with 2 V at 0.10 Å and 8 O at 1.13 Å beneath it as cut", "2 V, with BaO7 at 1.13 Å beneath it as cut"]}, "method": {"name": "r²SCAN+U (U = 1 eV on V) on a slab", "program": "dft"}, "notes": ["The cut parts a slightly buckled plane of atoms, and a face that ends in the whole plane can have very different values.", "The cut breaks 25.5 V–O (2.01 to 2.20 Å), 5.1 Ba–O (2.84 to 3.00 Å) and 3.4 V–V (2.51 Å) bonds per nm², for the two new faces together.", "The slab's two sides differ, so its energy and stress are their means, and any pair of numbers is in the order of the terminations.", "In the slab, the orbitals that have a U started from the crystal's own filling. The free atoms were slightly shaken. The outer ions' other fillings weren't searched, and one may lie lower.", "The slab is bare and stoichiometric. A learned potential (PET-OMat) chose its cut and starting positions, from which r²SCAN+U relaxed it, with its middle held.", "The remaining notes are on the crystal's structure and ground state.", "In our tests on oxides, the gap in r²SCAN with a U missed measured ones by 0.5 eV on average, and was about as often too wide as too narrow.", "r²SCAN+U can choose the wrong magnetic order, or give one to a crystal that really has none."], "caution": "Some of these results are doubtful; see the notes after them.", "values": {"mean_surface_energy_J_per_m2": null, "ionisation_energy_eV": null, "electron_affinity_eV": null}, "structure": {"cell": {"a": 11.58, "b": 10.174, "c": 9.547}, "sites": [["Ba", "4a", 0, 0, 0], ["V", "8f", 0, 0.1773, 0.3687], ["V", "16g", 0.1248, 0.0861, 0.6416], ["V", "16g", 0.2442, 0.166, 0.1186], ["O", "4b", 0.5, 0, 0], ["O", "8d", 0.2601, 0, 0], ["O", "8e", 0.25, 0.3223, 0.25], ["O", "8f", 0, 0.1573, 0.7542], ["O", "16g", 0.123, 0.2381, 0.5032], ["O", "16g", 0.1258, 0.0866, 0.2578]], "relaxed_in": "r²SCAN+U (U = 1 eV on V)", "starting_structure": "a measured one from the Crystallography Open Database", "slab": {"atoms": 104, "thickness_A": 19.1, "surface_cell": {"a": 7.69, "b": 7.73, "gamma": 82.6}}}, "ground_state": {"method": "r²SCAN+U", "program": "dft", "energy_above_hull_meV_per_atom": 0, "magnetic_order": "antiferromagnetic", "kind_of_order_is_decided_in_this_method": false}, "notes_on_the_results": {"notes": ["The slab, or the cell that it's set against, may not have kept the crystal's state of spins and orbitals. So its figures are unreliable, and none is given as a value.", "The remaining notes are on the crystal's structure and ground state.", "The magnetic order is undecided, since the lowest states are too close to rank with confidence.", "In its magnetic order, a distortion strains the crystal by up to 0.3% and shifts atoms by up to 0.01 Å, which is averaged out in the structure that is given."], "on_the_method": {"known_error": "None applies, since it gives no value."}}, "run_times": {"this_property": ["The learned potential PET-OMat, first guess at the structure, which DFT may not use (52 atoms): 10 s on 4 vCPUs (AMD EPYC).", "The learned potential PET-OMat, screening and relaxations of candidate slabs, 6 runs: from 7 s (at most 96 atoms) to 8.6 min (at most 200 atoms, 12 faces) on 16 vCPUs, summing to 13 min.", "r²SCAN+U single point, 7 runs (spin-polarised): from 8.5 min (52 atoms, 440 k-points) to 73 min (156 atoms, 40 k-points, cell with vacuum) on 32 vCPUs, summing to 4.4 h.", "r²SCAN+U single point, 7 runs (spin-polarised): from 94 s (52 atoms, 60 k-points) to 4.8 min (104 atoms, 16 k-points, cell with vacuum) on 16 vCPUs (AMD EPYC), summing to 22 min.", "r²SCAN+U relaxation in a fixed cell, 7 runs (spin-polarised): from 4.3 min (52 atoms, 60 k-points, 5 steps) to 32 min (104 atoms, 6 k-points, cell with vacuum, 28 steps) on 16 vCPUs (AMD EPYC), summing to 97 min.", "r²SCAN+U single point with band energies, 2 runs (52 atoms, bands at 1 k-point, spin-polarised): 39 s (16 k-points) and 64 s (45 k-points) on 16 vCPUs (AMD EPYC).", "HSE06 single point with band energies (52 atoms, 16 k-points, bands at 5 k-points, spin-polarised): 5.2 min on 32 vCPUs (AMD EPYC).", "Together these used 180 vCPU-hours.", "These runs were for 4 cuts of its faces together."]}}